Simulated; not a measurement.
{"material": "amorphous Al₆₂Ta₃₁Zr₇ oxide", "family": "optical oxide films and glasses", "design": {"base": "Al", "second": "Zr", "second_percent": 7, "third": "Ta", "third_percent": 31, "fourth": null, "fourth_percent": 0}, "nominal_atomic_percent": {"Al": 21.79, "O": 64.85, "Ta": 10.9, "Zr": 2.46}, "method": "One cell of this glass, which learned potentials quenched from the melt and DFT then relaxed. One cell's values scatter about the glass's. Springs kept the hot anions from pairing. So fast a quench leaves more disorder than a real glass has, and the composition may really crystallise or unmix. VASP then calculated the cells in r²SCAN+rVV10 at one k-point, without spin. A cell counts as relaxed if no force is over 0.15 eV/Å. A learned potential proposes how the ions follow a strain or a field, and directions in which it slides are pinned. That can leave one cell's modulus a fifth too high. The moduli are Voigt's averages, an upper bound. Neighbours are counted within 1.32 times the cation's usual distance to its three nearest anions, and their means are over the cations. The mean bond length averages each kind of bond's median. The formation energy is from the elements' crystals and molecules, whose runs had their own cutoff and k-meshes, with no correction. The electrons' responses are plain r²SCAN's. The spectrum is of independent electrons on a finer mesh, with the empty bands raised by HSE06's shift. Tauc's line is fitted where α is 30,000 to 200,000 per cm, and no gap is given where it ends well below the cells' lowest transitions. The index is at 633 nm, from ε∞ in a finite field, with that spectrum's dispersion.", "check_against_measurements": {"summary": "Against measurements on dense films and bulk glasses of oxides and oxynitrides, this method's mean error, and its root-mean-square error in a change, were: density 1% low and 5% (45 cases); Young's modulus 18% low and 21% (29 cases); index 1% high and 3% (34 cases); dielectric constant κ 3% low and 37% (76 cases); Tauc gap 13% low and 23% (31 cases, and 1 with no value). Over amorphous materials of all sorts, they were 1% high and 2% for 50 bond lengths, and 1% high and 13% for 53 coordination numbers. No formation energy or thermal conductivity was compared.", "properties": {"density": {"bar": "met", "least_change_taken_as_resolved": "12%"}, "Young's modulus": {"bar": "missed, with an error in a change of 21% (23% among films), against a bar of 11% and 64% for predicting no change", "least_change_taken_as_resolved": "26%"}, "refractive index": {"bar": "missed, with an error in a change of 4.1% among films, against a bar of 3.5% and 19% for predicting no change", "least_change_taken_as_resolved": "7%"}, "dielectric constant κ": {"bar": "missed, with an error in a change of 37% (45% among films), against a bar of 15% and 90% for predicting no change", "least_change_taken_as_resolved": "57%"}, "Tauc gap": {"bar": "missed, with an error in a change of 23%, against a bar of 9% and 39% for predicting no change", "least_change_taken_as_resolved": "26%"}, "mean bond length": {"bar": "missed, with an error in a change of 2.7% among films, against a bar of 2% and 22% for predicting no change", "least_change_taken_as_resolved": "4%"}, "mean coordination number": {"bar": "missed, with an error in a change of 13% (15% among films), against a bar of 10% and 69% for predicting no change", "least_change_taken_as_resolved": "17%"}}}, "atoms_in_the_cell": {"Al": 21, "O": 65, "Ta": 11, "Zr": 3}, "density_g_per_cm3": 5.55, "youngs_modulus_gpa": 134.929, "mean_coordination": 5.171, "mean_bond_length_angstrom": 1.911, "formation_energy_ev_per_atom": -3.184, "static_dielectric_constant": 11.605, "refractive_index": 1.909, "tauc_gap_ev": 5.103, "bulk_modulus_gpa": 112.71, "shear_modulus_gpa": 51.877, "electronic_dielectric_constant": 3.543, "hse06_gap_between_levels_at_gamma_ev": 4.611, "failures": [], "structure_from_the_learned_potential": {"cubic_cell_side_angstrom": 10.548, "positions_angstrom": {"Al": [[2.362, 0.394, 2.973], [2.825, 0.548, 10.176], [2.698, 0.45, 6.805], [7.968, 2.815, 0.486], [1.43, 4.88, 8.156], [8.772, 0.194, 6.963], [6.854, 3.136, 8.305], [1.313, 3.425, 3.152], [4.205, 9.513, 1.236], [0.004, 7.321, 7.887], [9.524, 5.234, 1.765], [0.896, 9.092, 5.401], [6.31, 7.143, 1.104], [4.391, 8.031, 3.499], [0.184, 1.21, 5.281], [8.735, 5.344, 9.188], [3.611, 5.211, 2.624], [8.273, 7.526, 3.397], [0.576, 8.447, 2.321], [0.356, 1.614, 8.506], [6.834, 4.674, 2.737]], "O": [[5.167, 4.169, 2.472], [2.902, 9.168, 0.035], [1.537, 0.189, 4.605], [0.74, 7.692, 0.682], [2.954, 3.805, 1.707], [1.249, 1.929, 2.13], [4.359, 6.284, 3.869], [10.001, 10.041, 5.866], [0.925, 3.292, 8.768], [6.078, 2.69, 0.397], [2.244, 9.299, 6.699], [7.302, 6.153, 8.479], [7.214, 9.706, 7.171], [9.888, 2.538, 0.444], [7.409, 9.309, 3.184], [0.992, 10.112, 2.048], [3.393, 5.573, 7.72], [2.252, 4.832, 3.917], [7.833, 7.537, 5.153], [5.173, 8.196, 1.864], [5.717, 1.418, 2.707], [4.792, 3.577, 5.349], [3.603, 0.648, 1.311], [9.538, 5.128, 5.767], [3.12, 6.532, 1.511], [5.368, 4.025, 8.513], [1.937, 5.308, 9.923], [6.77, 1.061, 4.874], [3.553, 0.466, 8.485], [5.342, 6.686, 6.807], [9.353, 0.895, 8.416], [9.621, 10.039, 0.285], [1.153, 1.06, 10.06], [9.56, 6.07, 3.345], [9.437, 0.801, 3.301], [8.029, 1.219, 1.365], [1.21, 1.357, 6.931], [7.451, 3.744, 4.076], [0.511, 4.419, 1.847], [9.18, 6.107, 0.224], [5.359, 8.716, 4.819], [8.088, 3.69, 9.452], [7.53, 3.646, 6.807], [5.727, 5.836, 0.116], [0.208, 7.547, 6.2], [4.818, 8.991, 7.429], [3.411, 1.878, 3.535], [7.063, 6.447, 2.568], [10.272, 5.641, 8.315], [4.185, 0.864, 5.969], [5.389, 10.076, 10.272], [6.413, 1.464, 8.276], [9.454, 8.233, 8.811], [0.186, 2.931, 4.479], [8.108, 4.152, 1.641], [9.112, 1.721, 5.961], [1.676, 7.523, 8.507], [7.361, 8.192, 0.204], [1.578, 4.864, 6.34], [0.981, 7.974, 3.935], [9.377, 8.234, 2.168], [3.351, 2.407, 10.326], [4.099, 7.283, 9.281], [2.867, 7.13, 5.689], [3.384, 9.39, 2.964]], "Ta": [[6.437, 8.187, 6.16], [4.976, 1.873, 4.646], [5.461, 5.819, 8.797], [3.301, 7.722, 7.401], [9.185, 8.22, 0.116], [4.532, 2.514, 1.375], [5.446, 10.479, 8.514], [2.433, 7.147, 10.474], [10.142, 0.898, 1.419], [8.707, 3.529, 5.419], [7.51, 0.553, 3.163]], "Zr": [[3.558, 5.184, 5.67], [0.524, 6.038, 4.883], [1.463, 3.298, 0.245]]}}, "structure_relaxed_by_dft": {"cubic_cell_side_angstrom": 10.501, "positions_angstrom": {"Al": [[2.362, 0.414, 2.951], [2.817, 0.535, 10.127], [2.695, 0.458, 6.772], [7.95, 2.81, 0.479], [1.436, 4.867, 8.109], [8.727, 0.182, 6.944], [6.815, 3.122, 8.262], [1.325, 3.404, 3.146], [4.209, 9.49, 1.256], [10.493, 7.303, 7.832], [9.496, 5.215, 1.742], [0.893, 9.058, 5.351], [6.273, 7.094, 1.099], [4.396, 8.005, 3.514], [0.162, 1.202, 5.237], [8.672, 5.344, 9.111], [3.611, 5.196, 2.617], [8.236, 7.489, 3.389], [0.552, 8.417, 2.287], [0.346, 1.611, 8.467], [6.813, 4.643, 2.735]], "O": [[5.15, 4.134, 2.489], [2.89, 9.133, 0.06], [1.527, 0.197, 4.577], [0.701, 7.668, 0.652], [2.97, 3.809, 1.66], [1.257, 1.925, 2.117], [4.369, 6.255, 3.862], [9.945, 9.993, 5.832], [0.915, 3.283, 8.713], [6.074, 2.679, 0.394], [2.235, 9.264, 6.655], [7.234, 6.16, 8.397], [7.191, 9.645, 7.173], [9.852, 2.55, 0.426], [7.374, 9.238, 3.197], [0.998, 10.07, 2.023], [3.331, 5.54, 7.712], [2.27, 4.802, 3.889], [7.827, 7.469, 5.146], [5.151, 8.15, 1.866], [5.686, 1.378, 2.702], [4.794, 3.559, 5.371], [3.562, 0.66, 1.321], [9.501, 5.128, 5.742], [3.078, 6.52, 1.534], [5.307, 3.973, 8.467], [1.914, 5.29, 9.887], [6.758, 1.039, 4.88], [3.537, 0.433, 8.441], [5.25, 6.599, 6.758], [9.298, 0.888, 8.399], [9.563, 10.002, 0.267], [1.143, 1.053, 10.014], [9.529, 6.045, 3.318], [9.427, 0.789, 3.311], [8.012, 1.224, 1.376], [1.204, 1.355, 6.898], [7.403, 3.678, 4.057], [0.528, 4.402, 1.84], [9.117, 6.081, 0.205], [5.369, 8.642, 4.847], [8.047, 3.694, 9.4], [7.486, 3.675, 6.781], [5.689, 5.775, 0.125], [0.215, 7.524, 6.154], [4.821, 8.911, 7.417], [3.387, 1.912, 3.528], [7.03, 6.411, 2.561], [10.221, 5.627, 8.267], [4.184, 0.837, 5.938], [5.358, 10.064, 10.262], [6.39, 1.457, 8.218], [9.373, 8.21, 8.73], [0.184, 2.923, 4.458], [8.086, 4.133, 1.642], [9.07, 1.721, 5.962], [1.649, 7.515, 8.475], [7.284, 8.146, 0.164], [1.572, 4.836, 6.298], [0.989, 7.945, 3.89], [9.313, 8.197, 2.14], [3.351, 2.381, 10.252], [4.066, 7.248, 9.246], [2.828, 7.092, 5.644], [3.412, 9.384, 2.991]], "Ta": [[6.44, 8.082, 6.189], [4.974, 1.872, 4.625], [5.392, 5.77, 8.757], [3.263, 7.698, 7.355], [9.117, 8.189, 0.09], [4.517, 2.506, 1.362], [5.445, 10.416, 8.485], [2.409, 7.133, 10.436], [10.104, 0.904, 1.405], [8.678, 3.523, 5.401], [7.49, 0.535, 3.171]], "Zr": [[3.569, 5.159, 5.655], [0.543, 6.01, 4.845], [1.47, 3.298, 0.229]]}}, "run_times": ["melt and quench on the learned potential PET-MAD-S 1.6 (with VASP's single points, to correct its pressure), 6 runs (97 to 102 atoms): 6,745 to 8,359 s each on 4 vCPUs (AMD EPYC).", "r²SCAN+rVV10 relaxation in VASP, 6 runs (97 to 102 atoms): 188 to 1,429 s each on 16 vCPUs (AMD EPYC, Intel Xeon).", "r²SCAN response to a field in VASP, 4 runs (97 to 100 atoms): 1,382 to 2,753 s each on 16 vCPUs (AMD EPYC).", "r²SCAN+rVV10 force constants in VASP, 4 runs (97 to 100 atoms): 483 to 793 s each on 16 vCPUs (AMD EPYC).", "r²SCAN+rVV10 elastic constants in VASP, 6 runs (97 to 102 atoms): 790 to 1,175 s each on 16 vCPUs (AMD EPYC, Intel Xeon).", "HSE06 levels in VASP, 4 runs (97 to 100 atoms): 114 to 159 s each on 16 vCPUs (Intel Xeon).", "r²SCAN optical spectrum in VASP, 4 runs (97 to 100 atoms): 430 to 544 s each on 16 vCPUs (AMD EPYC, Intel Xeon)."]}